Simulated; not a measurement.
{"formula": "SnS", "space_group": "Pnma", "property": "doping limits", "method": {"name": "r²SCAN+rVV10 supercells of the charged native defects, at one k-point, corrected for their size, and set against HSE06's band edges", "program": "VASP 6.6.1, with our DFT code for the band edges and the permittivity, and pydefect 0.10.1 for the correction", "known_error": "Where two crystals' limits differed by 0.75 eV or more, the one with the lower value had reached the higher measured carrier density in 26 of 26 p-type pairs, mostly against three oxides, and 36 of 47 n-type ones, and in wide gaps the limits can be too hopeful by 0.7 eV or more."}, "notes": ["The limits are from vacancies of Sn and S; interstitial Sn and S; the antisites S on Sn and Sn on S. Net charges are in brackets, with any spin. With its electrons paired, each is taken at its usual charges. Unpaired electrons are tried where one of those states has a level for them. A listed state needn't be the defect's stable one anywhere in the gap, and at a high charge may include carriers that the host traps beside it. The supercell has 48 atoms, and its images lie 9.7 Å apart. There, at one mean-value k-point, away from Γ, VASP relaxed 25 defect structures with PBEsol, and then, with r²SCAN+rVV10, each defect's best at each charge that it held. A relaxation stops, often at its first step in the second functional, once it is predicted to gain under 4 meV more in the first or 8 meV in the second, and that gain is counted. One that runs out of steps may have up to 50 meV left. The size correction (after Kumagai and Oba) uses a static permittivity of 23 to 33 by axis.", "A limit is the Fermi level at which the first of these native defects costs nothing, and says nothing of whether a dopant dissolves or is shallow."], "caution": "The crystal's structure or ground state is in some doubt; see the notes after the results.", "values": {"host_band_gap_eV": 1.18, "p_type_limit_above_valence_band_eV": -0.39, "n_type_limit_below_conduction_band_eV": -0.01, "growth_for_these_limits": "the best for each doping"}, "structure": {"cell": {"a": 11.176, "b": 3.956, "c": 4.444}, "sites": [["Sn", "4c", 0.1186, 0.25, 0.1289], ["S", "4c", 0.3501, 0.25, 0.0154]], "relaxed_in": "r²SCAN+rVV10", "starting_structure": "a measured one from the Crystallography Open Database"}, "ground_state": {"method": "r²SCAN+rVV10", "program": "our DFT code", "energy_above_hull_meV_per_atom": 0, "magnetic_order": "none"}, "notes_on_the_results": {"notes": ["Aligned by the mean electrostatic potential, HSE06's valence-band top lies 0.15 eV below r²SCAN+rVV10's, and its conduction-band bottom 0.05 eV above r²SCAN+rVV10's, whose gap is 0.98 eV with the supercell's settings. These values leave out spin–orbit coupling, which narrows the ground state's gap by 0.02 eV. The chemical potentials are bounded by the crystal's competing phases, calculated in our DFT code with r²SCAN+rVV10 at 0 K. Any lower form of its own formula is ignored.", "p-type limit: −0.39 eV, counted from the valence-band top into the gap, and so inside the band. Only with the Fermi level there would interstitial Sn (4+) cost nothing. This is in the growth that favours p-type doping most, with chemical potentials, counted from the elements at 0 K, of −0.52 eV for Sn and −0.52 eV for S, in equilibrium with solid Sn₂S₃ from the Materials Project.", "In that growth, with the Fermi level at the valence-band top, the formation energies, in the order in which the donors would pin it, are 1.58 eV for interstitial Sn (4+), 1.07 eV for the S vacancy (2+), 1.74 eV for interstitial Sn (3+, spin 1/2), 1.75 eV for interstitial Sn (2+), 2.25 eV for S on Sn (2+), 1.66 eV for the S vacancy (+, spin 1/2), 2.39 eV for S on Sn (+, spin 1/2) and 2.69 eV for interstitial Sn (+, spin 1/2). Interstitial Sn (4+) has 3 S at 2.48 to 2.72 Å and 2 Sn at 2.79 to 2.90 Å.", "n-type limit: −0.01 eV, counted from the conduction-band bottom into the gap, and so inside the band. Only with the Fermi level there would the Sn vacancy (2−) cost nothing. By HSE06's edges that is too near the edge to tell whether n-type doping is hindered. This is in the growth that favours n-type doping most, with chemical potentials, counted from the elements at 0 K, of 0.00 eV for Sn and −1.04 eV for S, in equilibrium with elemental Sn.", "In that growth, with the Fermi level at the conduction-band bottom, the formation energies, in the order in which the acceptors would pin it, are 0.02 eV for the Sn vacancy (2−), 0.63 eV for Sn on S (2−), 1.37 eV for the S vacancy (2−), 1.01 eV for Sn on S (−, spin 1/2), 2.43 eV for interstitial S (2−), 1.30 eV for the Sn vacancy (−, spin 1/2), 1.45 eV for the S vacancy (−, spin 1/2) and 2.83 eV for interstitial S (−, spin 1/2). Around the Sn vacancy (2−), its 3 nearest S (at first 2.64 Å away) move about 0.1 Å outwards.", "A hole or an electron in a wide orbital that is made of a band's own states is taken to move with that band's edge from r²SCAN to HSE06. The formation energies above include that change, which is 0.15 eV for S on Sn (+, spin 1/2) and 0.15 eV for the Sn vacancy (−, spin 1/2).", "The remaining notes are on the crystal's structure and ground state.", "At its size, the gap in r²SCAN+rVV10 is typically 20 to 40% too narrow, by our tests, and can be under half the real one."]}, "run_times": {"this_property": ["Our DFT code, r²SCAN single point, 2 runs (8 atoms): 4 s (50 k-points) and 9 s (210 k-points) on 4 vCPUs (Intel Xeon 6975P-C).", "Our DFT code, r²SCAN single point with band energies, 5 runs (8 atoms): from 5 s (50 k-points, bands at 6 k-points) to 11 s (50 k-points, bands at 35 k-points) on 4 vCPUs, summing to 38 s.", "Our DFT code, HSE06 single point with band energies (8 atoms, 72 k-points, bands at 8 k-points): 2.0 min on 16 vCPUs (AMD EPYC).", "Our DFT code, r²SCAN DFPT Γ-point phonons, permittivity and Born charges with their ground state (8 atoms, 120 k-points, 360-point k-mesh for the density and further k-points of its own for the field's response): 6.5 min on 4 vCPUs (Intel Xeon Platinum 8488C).", "pydefect, finite-size charge corrections, 41 runs: 2 to 3 s each on 4 vCPUs (AMD EPYC), summing to 88 s.", "Its runs, timed or not, include those on the perfect crystal, and any on an element, but not those behind its hull of competing phases."]}}